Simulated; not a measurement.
{"material": "amorphous In₃₈Ga₃₆Zn₂₆ oxide", "family": "amorphous oxide semiconductors", "design": {"base": "In", "second": "Zn", "second_percent": 26, "third": "Ga", "third_percent": 36, "fourth": null, "fourth_percent": 0}, "nominal_atomic_percent": {"Ga": 15.19, "In": 16.03, "O": 57.81, "Zn": 10.97}, "method": "One cell of this glass, which learned potentials quenched from the melt and DFT then relaxed. One cell's values scatter about the glass's. Springs kept the hot anions from pairing. So fast a quench leaves more disorder than a real glass has, and the composition may really crystallise or unmix. VASP then calculated the cells in r²SCAN+rVV10 at one k-point, without spin. A cell counts as relaxed if no force is over 0.15 eV/Å. A learned potential proposes how the ions follow a strain or a field, and directions in which it slides are pinned. That can leave one cell's modulus a fifth too high. The moduli are Voigt's averages, an upper bound. Neighbours are counted within 1.32 times the cation's usual distance to its three nearest anions, and their means are over the cations. The mean bond length averages each kind of bond's median. The formation energy is from the elements' crystals and molecules, whose runs had their own cutoff and k-meshes, with no correction. The electrons' responses are plain r²SCAN's. ε∞ is from our DFT code, by perturbation theory on a 3×3×3 mesh, with the cells as VASP had relaxed them. The ions' part of κ is VASP's, with Born charges from a finite field at one k-point. The spectrum is VASP's, of independent electrons on a 3×3×3 mesh, with the empty bands raised by HSE06's shift. Tauc's line is fitted where α is 30,000 to 200,000 per cm, and no gap is given where it ends well below the cells' lowest transitions. The index is at 633 nm, from our DFT code's ε∞, with that spectrum's dispersion.", "check_against_measurements": {"summary": "Against measurements on dense films and bulk glasses of oxides and oxynitrides, this method's mean error, and its root-mean-square error in a change, were: density 1% low and 5% (45 cases); Young's modulus 18% low and 21% (29 cases); index 1% high and 3% (34 cases); dielectric constant κ 3% low and 37% (76 cases); Tauc gap 13% low and 23% (31 cases, and 1 with no value). Over amorphous materials of all sorts, they were 1% high and 2% for 50 bond lengths, and 1% high and 13% for 53 coordination numbers. No formation energy or thermal conductivity was compared. Those cases had ε∞ from VASP's finite field at one k-point, so the index and κ with our DFT code's ε∞ haven't been compared with measurements.", "properties": {"density": {"bar": "met", "least_change_taken_as_resolved": "12%"}, "Young's modulus": {"bar": "missed, with an error in a change of 21% (23% among films), against a bar of 11% and 64% for predicting no change", "least_change_taken_as_resolved": "26%"}, "refractive index": {"bar": "missed, with an error in a change of 4.1% among films, against a bar of 3.5% and 19% for predicting no change", "least_change_taken_as_resolved": "7%"}, "dielectric constant κ": {"bar": "missed, with an error in a change of 37% (45% among films), against a bar of 15% and 90% for predicting no change", "least_change_taken_as_resolved": "57%"}, "mean bond length": {"bar": "missed, with an error in a change of 2.7% among films, against a bar of 2% and 22% for predicting no change", "least_change_taken_as_resolved": "4%"}, "mean coordination number": {"bar": "missed, with an error in a change of 13% (15% among films), against a bar of 10% and 69% for predicting no change", "least_change_taken_as_resolved": "17%"}}}, "atoms_in_the_cell": {"Ga": 16, "In": 16, "O": 59, "Zn": 11}, "density_g_per_cm3": 6.153, "youngs_modulus_gpa": 117.911, "mean_coordination": 5.07, "mean_bond_length_angstrom": 2.034, "formation_energy_ev_per_atom": -1.812, "static_dielectric_constant": 13.94, "refractive_index": 2.096, "bulk_modulus_gpa": 110.695, "shear_modulus_gpa": 44.58, "electronic_dielectric_constant": 4.183, "hse06_gap_between_levels_at_gamma_ev": 2.408, "failures": [], "structure_from_the_learned_potential": {"cubic_cell_side_angstrom": 10.797, "positions_angstrom": {"Ga": [[4.865, 5.273, 8.579], [7.086, 7.608, 2.005], [9.157, 4.387, 2.406], [0.816, 2.627, 3.909], [2.186, 10.213, 0.096], [7.495, 6.041, 7.504], [4.349, 9.343, 8.707], [5.162, 10.073, 0.594], [2.985, 4.189, 0.024], [0.876, 1.384, 6.416], [8.491, 9.411, 4.231], [1.406, 9.935, 8.185], [0.247, 8.07, 3.943], [6.398, 2.658, 7.359], [4.968, 5.333, 5.644], [5.618, 8.356, 6.443]], "In": [[8.674, 1.208, 9.781], [1.82, 4.379, 6.411], [3.969, 0.458, 5.728], [6.311, 4.517, 2.618], [7.332, 8.472, 9.446], [10.329, 6.874, 6.833], [3.809, 2.805, 3.07], [2.273, 10.676, 3.103], [8.499, 1.556, 4.662], [1.802, 6.933, 9.12], [10.342, 8.043, 1.073], [2.105, 5.71, 3.086], [5.403, 2.135, 10.48], [9.372, 3.673, 7.201], [10.186, 4.882, 9.93], [2.647, 7.74, 5.896]], "O": [[5.202, 4.083, 4.302], [4.41, 0.16, 9.738], [8.725, 4.528, 0.606], [0.303, 6.799, 2.631], [9.508, 1.509, 0.905], [8.841, 5.457, 6.161], [4.304, 0.823, 3.691], [6.35, 6.718, 5.99], [1.089, 3.827, 10.64], [5.603, 8.948, 2.113], [5.579, 2.744, 1.753], [5.419, 4.23, 10.033], [8.571, 7.704, 7.785], [4.848, 9.364, 5.072], [3.076, 10.435, 7.449], [1.287, 0.391, 9.626], [8.757, 10.053, 9.216], [1.124, 8.16, 7.497], [4.035, 7.876, 7.43], [3.471, 10.449, 1.362], [1.177, 6.301, 5.353], [4.838, 1.831, 6.972], [6.322, 6.508, 8.941], [6.106, 4.502, 7.189], [6.597, 0.502, 0.505], [7.567, 0.189, 3.318], [0.079, 10.747, 7.157], [6.119, 9.409, 7.845], [3.076, 7.246, 1.885], [7.279, 8.104, 3.795], [9.812, 9.222, 2.929], [10.018, 2.643, 8.919], [3.251, 4.424, 1.807], [3.339, 2.566, 10.076], [3.379, 5.807, 9.86], [8.004, 3.042, 3.09], [0.117, 6.839, 10.306], [8.245, 8.012, 0.619], [6.964, 2.14, 9.037], [1.964, 2.46, 7.521], [2.521, 8.878, 9.609], [0.034, 2.979, 5.778], [8.48, 4.934, 8.72], [2.012, 1.052, 5.006], [2.267, 3.84, 4.355], [0.842, 9.798, 1.32], [8.338, 10.448, 5.709], [5.244, 8.529, 10.304], [0.59, 5.33, 7.984], [3.669, 5.194, 7.051], [9.673, 7.995, 5.164], [10.352, 1.218, 3.786], [7.921, 2.473, 6.367], [0.081, 3.928, 2.694], [6.033, 6.194, 1.327], [1.82, 1.839, 2.386], [3.882, 6.581, 4.561], [1.859, 8.946, 4.287], [8.052, 5.744, 2.998]], "Zn": [[4.387, 6.978, 0.5], [8.124, 6.581, 4.729], [10.158, 0.167, 2.122], [1.122, 2.298, 9.315], [3.531, 1.468, 8.422], [5.795, 10.301, 3.537], [0.372, 2.599, 1.199], [7.129, 5.1, 10.363], [9.014, 9.83, 7.337], [7.412, 1.575, 1.894], [4.279, 7.924, 3.2]]}}, "structure_relaxed_by_dft": {"cubic_cell_side_angstrom": 10.76, "positions_angstrom": {"Ga": [[4.828, 5.269, 8.56], [7.087, 7.556, 2.025], [9.165, 4.45, 2.421], [0.828, 2.607, 3.89], [2.196, 10.208, 0.091], [7.461, 6.007, 7.488], [4.333, 9.307, 8.672], [5.166, 10.033, 0.599], [3.003, 4.179, 0.03], [0.857, 1.363, 6.383], [8.479, 9.399, 4.23], [1.391, 9.895, 8.155], [0.243, 7.985, 3.936], [6.373, 2.643, 7.331], [4.945, 5.285, 5.631], [5.61, 8.327, 6.408]], "In": [[8.648, 1.19, 9.751], [1.799, 4.357, 6.376], [3.955, 0.437, 5.689], [6.311, 4.491, 2.611], [7.309, 8.442, 9.427], [10.285, 6.857, 6.814], [3.817, 2.779, 3.068], [2.241, 10.622, 3.081], [8.483, 1.583, 4.632], [1.802, 6.904, 9.076], [10.31, 8.025, 1.057], [2.096, 5.674, 3.065], [5.38, 2.107, 10.44], [9.347, 3.665, 7.185], [10.139, 4.867, 9.904], [2.651, 7.716, 5.866]], "O": [[5.209, 4.033, 4.292], [4.384, 0.167, 9.71], [8.693, 4.548, 0.627], [0.272, 6.73, 2.589], [9.469, 1.533, 0.904], [8.817, 5.434, 6.137], [4.323, 0.813, 3.674], [6.334, 6.68, 5.97], [1.09, 3.85, 10.62], [5.596, 8.892, 2.095], [5.592, 2.71, 1.742], [5.365, 4.2, 10.016], [8.532, 7.675, 7.764], [4.782, 9.286, 5.021], [3.068, 10.382, 7.408], [1.27, 0.407, 9.582], [8.756, 9.996, 9.209], [1.127, 8.117, 7.455], [4.036, 7.819, 7.414], [3.48, 10.408, 1.374], [1.148, 6.297, 5.294], [4.81, 1.821, 6.928], [6.288, 6.49, 8.927], [6.061, 4.488, 7.171], [6.619, 0.482, 0.475], [7.57, 0.212, 3.276], [0.052, 10.68, 7.112], [6.107, 9.401, 7.806], [3.058, 7.228, 1.913], [7.213, 8.127, 3.822], [9.776, 9.161, 2.903], [9.982, 2.627, 8.895], [3.275, 4.401, 1.817], [3.302, 2.539, 10.041], [3.367, 5.809, 9.842], [8.011, 3.087, 3.093], [0.113, 6.825, 10.249], [8.22, 7.965, 0.608], [6.941, 2.117, 9.002], [1.948, 2.45, 7.477], [2.503, 8.851, 9.575], [0.01, 2.956, 5.737], [8.425, 4.895, 8.71], [2.005, 1.026, 4.974], [2.286, 3.814, 4.355], [0.846, 9.786, 1.32], [8.263, 10.458, 5.699], [5.228, 8.496, 10.255], [0.569, 5.289, 7.942], [3.621, 5.172, 7.037], [9.622, 7.995, 5.167], [10.326, 1.192, 3.755], [7.886, 2.503, 6.321], [0.122, 3.945, 2.701], [6.015, 6.149, 1.313], [1.838, 1.834, 2.361], [3.869, 6.522, 4.554], [1.844, 8.902, 4.267], [8.024, 5.806, 2.99]], "Zn": [[4.369, 6.971, 0.528], [8.063, 6.585, 4.746], [10.085, 0.15, 2.091], [1.134, 2.325, 9.289], [3.508, 1.464, 8.378], [5.81, 10.253, 3.512], [0.381, 2.598, 1.199], [7.072, 5.114, 10.368], [8.945, 9.795, 7.31], [7.412, 1.604, 1.869], [4.27, 7.914, 3.23]]}}, "run_times": ["r²SCAN response to a field in our DFT code, 4 runs (97 to 102 atoms): 27 to 36 s each on one H100."]}